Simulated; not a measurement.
{"formula": "VO2", "space_group": "Pmma", "property": "vacancy", "of": {"defect": "V vacancy", "site": ["V", "2f", 0.25, 0.5, 0.7272], "charge": 0}, "method": {"name": "r²SCAN+U (U = 1 eV on V) supercell, relaxed in a fixed cell", "program": "dft"}, "notes": ["It is in a ferromagnetic supercell of 96 atoms that repeats every 8.6 Å.", "With a U, the energy of elemental V has a shift that is fitted to measured formation enthalpies.", "In the compound the chemical potential of V is at most its element's, and wherever it is lower, the vacancy costs less by as much.", "Only the neutral defect was calculated, though in a crystal with a gap a charged one may cost less.", "An element's sites are numbered in the order in which the structure lists them.", "The remaining notes are on the crystal's structure and ground state.", "r²SCAN+U can choose the wrong magnetic order, or give one to a crystal that really has none.", "A U can give moments to a compound with one d electron that really has none, as it does the metal SrVO₃, and VO₂, whose ions really pair."], "structure": {"cell": {"a": 6.251, "b": 2.984, "c": 6.343}, "sites": [["V", "2e", 0.25, 0, 0.2241], ["V", "2f", 0.25, 0.5, 0.7272], ["O", "2e", 0.25, 0, 0.542], ["O", "2e", 0.25, 0, 0.9459], ["O", "4j", 0.0479, 0.5, 0.2467]], "relaxed_in": "r²SCAN+U (U = 1 eV on V)", "starting_structure": "a calculated one from the Materials Project"}, "values": {"formation_energy_with_its_atom_put_in_its_element_eV": 5.98, "element_as": "V's fitted energy", "change_of_net_moment_muB": -5.0}, "ground_state": {"method": "r²SCAN+U", "program": "dft", "energy_above_hull_meV_per_atom": 8, "magnetic_order": "ferromagnetic"}, "notes_on_the_results": {"notes": ["Of the sites that DFT relaxed, the cheapest is V2.", "Relaxing moves the nearest atoms: 6 O by 0.08 to 0.22 Å outwards.", "The crystal's gap in r²SCAN+U is 0.50 eV, and the vacancy leaves no level deep in it, and no free electrons or holes.", "If V's charge in the crystal is +4, as was assumed, its vacancy leaves four holes. A U can hold them on single atoms, so relaxations were started with them on chosen atoms, and with none chosen. In the lowest, they go mainly to 2 V at 3.0 Å and 2 V at 3.5 Å from the empty site. The moment within those atoms' spheres is 0.1 μB, against 0.8 in the crystal. Of the three starts, two ended in that state. The start on 2 V at 3.0 Å, 1 V at 3.5 Å and 1 V at 4.3 Å ended with them on 2 V at 3.0 Å and 2 V at 3.5 Å, 0.04 eV higher. No start put a lone hole on a single anion. Other placements may be lower.", "A learned potential (PET-OMat) gave DFT its first guesses. It also pushed the atoms around this vacancy to look for other minima, and the lowest that it reached in that way led DFT to the form that counts. Such a search can miss a still lower one. Three further starting structures for DFT, on one of the sites, had a new bond or two between the vacancy's anions. Those gave no clearly lower form. Also relaxed: V1 from a pushed guess, 0.03 eV higher (its largest move is V's 0.36 Å and its shortest new contact is O–V at 1.62 Å); V1 from its first guess, 0.12 eV higher (its largest move is V's 0.31 Å and its shortest new contact is O–V at 1.64 Å); V2 from its first guess, 0.12 eV higher (its largest move is O's 0.27 Å); V2 from a starting structure with bonded anions, 2.80 eV higher; V2 from a starting structure with bonded anions, 3.34 eV higher.", "The remaining notes are on the crystal's structure and ground state.", "The crystal's relaxation began in space group P4_2/mnm with 6 atoms in the primitive cell, and didn't keep that symmetry.", "The crystal lies 8 meV per atom above another structure of this formula, one from our own calculations in space group P2_1/c."]}, "run_times": {"this_property": ["The learned potential PET-OMat, relaxations of a supercell with a vacancy (95 atoms, 2 defect positions): 73 s on 16 vCPUs (Intel Xeon).", "r²SCAN+U relaxation in a fixed cell, 26 runs (16 k-points, spin-polarised): from 4.0 min (95 atoms, 8 steps) to 35 min (95 atoms, 25 steps) on 16 vCPUs (AMD EPYC), summing to 5.6 h.", "r²SCAN+U single point (24 atoms, 64 k-points, spin-polarised): 28 s on 4 vCPUs (AMD EPYC).", "r²SCAN+U single point, 9 runs (spin-polarised): from 23 s (24 atoms, 252 k-points) to 7.6 min (95 atoms, 63 k-points) on 16 vCPUs (AMD EPYC), summing to 49 min.", "Together these used 104 vCPU-hours.", "Its runs, timed or not, include those on the perfect crystal, but not any shared ones behind its element's energy."]}}